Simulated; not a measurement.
{"series": "Knocking Ti, kicked with any ligands of its own, off bare TiN(100), along the normal, after a modification (added F)", "what_changes": "the coverage, and with it the site", "about": "These values are gathered from the members' own records, and the series may have further members that aren't given here. A pair of members is compared in the methods that have both. The methods disagree on it if two put it in opposite orders, each by more than any stated margin, and it's otherwise too close to tell if one is within that margin. Signs are counted likewise. A percentage is null where the mean size is within the margin. Agreement between methods doesn't show that they're right.", "quantities": [{"quantity": "the least kick that takes it off, in eV", "methods_and_checks": ["Molecular dynamics in r²SCAN in VASP, on few k-points, with each threshold found to within 3%. Where surfaces are compared, each has one site, chosen for its few bonds to the host, and beside a foreign atom if any is. It needn't be the easiest site. A group's atoms all get the same velocity, and the threshold for a recoil of just one of them could be quite different. A sample was searched again in other functionals. Three thresholds in r²SCAN were checked against electron-beam damage. A threshold's largest part is the energy to free an atom, which was checked by 24 elements' cohesive energies, without zero-point or spin–orbit terms. In r²SCAN those are a mean of 0.36 eV (6%) off, and the differences between elements 0.51 eV (25%), of which 94% have the right sign. The three thresholds meet the marks that were set beforehand, and those differences miss theirs, of 20%. Neither check has a surface of this sort, so it's unchecked."], "members": [{"member": "none: Ti from atom 48, with 5 bonds to N", "r²SCAN": 9.03}, {"member": "1 in the cell, or 1.4 per nm²: TiF from atom 49, with 5 bonds to N", "r²SCAN": 8.53}, {"member": "2 in the cell, or 2.8 per nm²: TiF from atom 53, with 5 bonds to N", "r²SCAN": 8.3}, {"member": "4 in the cell, or 5.6 per nm²: TiF from atom 49, with 5 bonds to N", "r²SCAN": 8.26}, {"member": "6 in the cell, or 8.4 per nm²: TiF from atom 40, with 5 bonds to N", "note": "After a weaker kick it comes back while moving fast sideways, and might then bounce off.", "r²SCAN": 10.5}, {"member": "8 in the cell, or 11.2 per nm²: TiF from atom 40, with 5 bonds to N", "r²SCAN": 9.63}, {"member": "12 in the cell, or 16.8 per nm²: TiF from atom 37, with 5 bonds to N", "note": "The modifier has parted the slab's top layers from the rest. Its own record lists doubts.", "r²SCAN": 11.0}, {"member": "16 in the cell, or 22.4 per nm²: TiF from atom 36, with 5 bonds to N", "note": "The modifier has parted the slab's top layers from the rest. Its own record lists doubts.", "r²SCAN": 11.4}]}, {"quantity": "the frozen removal energy, in eV", "methods_and_checks": ["In VASP, on few k-points. The energy to take the kicked atoms far away with every atom frozen, theirs and the slab's, as single points on the r²SCAN structure. The slab and the free atoms are each neutral, and each the lowest that a few starting spins led to. The other methods start from r²SCAN's electronic states, and only rVV10 has long-range dispersion. Nothing relaxes, so it's more than a desorption energy. It can't be measured."], "members": [{"member": "none: Ti from atom 48, with 5 bonds to N", "r²SCAN": 9.31, "r²SCAN+rVV10": 9.62, "PBEsol": 10.83, "RPBE": 8.89}, {"member": "1 in the cell, or 1.4 per nm²: TiF from atom 49, with 5 bonds to N", "r²SCAN": 8.26, "r²SCAN+rVV10": 8.59, "PBEsol": 9.27, "RPBE": 7.5}, {"member": "2 in the cell, or 2.8 per nm²: TiF from atom 53, with 5 bonds to N", "r²SCAN": 8.25, "r²SCAN+rVV10": 8.6, "PBEsol": 9.22, "RPBE": 7.47}, {"member": "4 in the cell, or 5.6 per nm²: TiF from atom 49, with 5 bonds to N", "r²SCAN": 8.2, "r²SCAN+rVV10": 8.55, "PBEsol": 9.12, "RPBE": 7.4}, {"member": "6 in the cell, or 8.4 per nm²: TiF from atom 40, with 5 bonds to N", "r²SCAN": 8.25, "r²SCAN+rVV10": 8.63, "PBEsol": 9.14, "RPBE": 7.37}, {"member": "8 in the cell, or 11.2 per nm²: TiF from atom 40, with 5 bonds to N", "r²SCAN": 8.33, "r²SCAN+rVV10": 8.72, "PBEsol": 9.16, "RPBE": 7.33}, {"member": "12 in the cell, or 16.8 per nm²: TiF from atom 37, with 5 bonds to N", "note": "Its own record lists doubts.", "r²SCAN": 8.56, "r²SCAN+rVV10": 8.91, "PBEsol": 9.49, "RPBE": 7.69}, {"member": "16 in the cell, or 22.4 per nm²: TiF from atom 36, with 5 bonds to N", "note": "Its own record lists doubts.", "r²SCAN": 9.87, "r²SCAN+rVV10": 10.25, "PBEsol": 10.59, "RPBE": 8.76}], "agreement": {"margin": 0.1, "all methods": {"on_each_member's_sign": {"agree": 8, "disagree": 0}, "on_each_pair's_order": {"agree": 17, "disagree": 3, "too_close_to_tell": 8}}, "r²SCAN+rVV10 against r²SCAN": {"on_each_member's_sign": {"agree": 8, "disagree": 0}, "on_each_pair's_order": {"agree": 19, "disagree": 0, "too_close_to_tell": 9}, "mean_difference": 0.355, "mean_absolute_difference_as_percent_of_the_mean_size": 4.1, "mean_absolute_difference_in_changes_between_members_as_percent_of_their_mean_size": 5.0}, "PBEsol against r²SCAN": {"on_each_member's_sign": {"agree": 8, "disagree": 0}, "on_each_pair's_order": {"agree": 17, "disagree": 1, "too_close_to_tell": 10}, "mean_difference": 0.974, "mean_absolute_difference_as_percent_of_the_mean_size": 11.3, "mean_absolute_difference_in_changes_between_members_as_percent_of_their_mean_size": 37.5}, "RPBE against r²SCAN": {"on_each_member's_sign": {"agree": 8, "disagree": 0}, "on_each_pair's_order": {"agree": 17, "disagree": 1, "too_close_to_tell": 10}, "mean_difference": -0.827, "mean_absolute_difference_as_percent_of_the_mean_size": 9.6, "mean_absolute_difference_in_changes_between_members_as_percent_of_their_mean_size": 35.6}}}]}